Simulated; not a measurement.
{"series": "Responses to fields and strains: AlN with 2n Mg on cation sites and n Ta on cation sites, in a cell of 48 formula units, as a film at +2% strain", "what_changes": "the number n", "about": "These values are gathered from the members' own records, and the series may have further members that aren't given here. A pair of members is compared in the methods that have both. The methods disagree on it if two put it in opposite orders, each by more than any stated margin, and it's otherwise too close to tell if one is within that margin. Signs are counted likewise. A percentage is null where the mean size is within the margin. Agreement between methods doesn't show that they're right.", "quantities": [{"quantity": "the wurtzite phase's static permittivity along c", "methods_and_checks": ["DFT, for one domain at 0 K, from structures that the learned potential PET-MAD proposed. Each functional has its own relaxations. Against measurements, the static permittivity of stress-free cells in r²SCAN+rVV10 had errors of −35 to +15% (9 values) in AlN and its alloys."], "members": [{"member": "n = 0 (Al48N48)", "r²SCAN+rVV10": 9.54, "r²SCAN": 9.54, "PBEsol": 10.27, "LDA": 9.99}, {"member": "n = 4 (Al36Mg8Ta4N48)", "r²SCAN+rVV10": 11.1, "r²SCAN": 11.07, "PBEsol": 12.06, "LDA": 11.85}, {"member": "n = 6 (Al30Mg12Ta6N48)", "r²SCAN+rVV10": 12.32, "r²SCAN": 12.21, "PBEsol": 13.52, "LDA": 13.48}], "agreement": {"margin": 0.05, "all methods": {"on_each_member's_sign": {"agree": 3, "disagree": 0}, "on_each_pair's_order": {"agree": 3, "disagree": 0}}, "r²SCAN against r²SCAN+rVV10": {"on_each_member's_sign": {"agree": 3, "disagree": 0}, "on_each_pair's_order": {"agree": 3, "disagree": 0}, "mean_difference": -0.0467, "mean_absolute_difference_as_percent_of_the_mean_size": 0.4, "mean_absolute_difference_in_changes_between_members_as_percent_of_their_mean_size": 4.0}, "PBEsol against r²SCAN+rVV10": {"on_each_member's_sign": {"agree": 3, "disagree": 0}, "on_each_pair's_order": {"agree": 3, "disagree": 0}, "mean_difference": 0.963, "mean_absolute_difference_as_percent_of_the_mean_size": 8.8, "mean_absolute_difference_in_changes_between_members_as_percent_of_their_mean_size": 16.9}, "LDA against r²SCAN+rVV10": {"on_each_member's_sign": {"agree": 3, "disagree": 0}, "on_each_pair's_order": {"agree": 3, "disagree": 0}, "mean_difference": 0.787, "mean_absolute_difference_as_percent_of_the_mean_size": 7.2, "mean_absolute_difference_in_changes_between_members_as_percent_of_their_mean_size": 25.5}}}, {"quantity": "the wurtzite phase's e33, in C/m²", "methods_and_checks": ["DFT, for one domain at 0 K, from structures that the learned potential PET-MAD proposed. Each functional has its own relaxations. Against measurements, the constants e of stress-free cells in r²SCAN+rVV10 had errors of −13 to +24% (14 values) in AlN and its alloys."], "members": [{"member": "n = 0 (Al48N48)", "r²SCAN+rVV10": 1.9, "r²SCAN": 1.85, "PBEsol": 2.0, "LDA": 2.07}, {"member": "n = 4 (Al36Mg8Ta4N48)", "r²SCAN+rVV10": 2.38, "r²SCAN": 2.29, "PBEsol": 2.51, "LDA": 2.64}, {"member": "n = 6 (Al30Mg12Ta6N48)", "r²SCAN+rVV10": 2.8, "r²SCAN": 2.67, "PBEsol": 3.0, "LDA": 3.22}], "agreement": {"margin": 0.015, "all methods": {"on_each_member's_sign": {"agree": 3, "disagree": 0}, "on_each_pair's_order": {"agree": 3, "disagree": 0}}, "r²SCAN against r²SCAN+rVV10": {"on_each_member's_sign": {"agree": 3, "disagree": 0}, "on_each_pair's_order": {"agree": 3, "disagree": 0}, "mean_difference": -0.09, "mean_absolute_difference_as_percent_of_the_mean_size": 3.8, "mean_absolute_difference_in_changes_between_members_as_percent_of_their_mean_size": 8.9}, "PBEsol against r²SCAN+rVV10": {"on_each_member's_sign": {"agree": 3, "disagree": 0}, "on_each_pair's_order": {"agree": 3, "disagree": 0}, "mean_difference": 0.143, "mean_absolute_difference_as_percent_of_the_mean_size": 6.1, "mean_absolute_difference_in_changes_between_members_as_percent_of_their_mean_size": 11.1}, "LDA against r²SCAN+rVV10": {"on_each_member's_sign": {"agree": 3, "disagree": 0}, "on_each_pair's_order": {"agree": 3, "disagree": 0}, "mean_difference": 0.283, "mean_absolute_difference_as_percent_of_the_mean_size": 12.0, "mean_absolute_difference_in_changes_between_members_as_percent_of_their_mean_size": 27.8}}}, {"quantity": "the wurtzite phase's d33 with its plane clamped, in pm/V", "methods_and_checks": ["DFT, for one domain at 0 K, from structures that the learned potential PET-MAD proposed. Each functional has its own relaxations. Against measurements, the constants d of stress-free cells in r²SCAN+rVV10 had errors of −22 to +28% (9 values) in AlN and its alloys."], "members": [{"member": "n = 0 (Al48N48)", "r²SCAN+rVV10": 5.85, "r²SCAN": 5.7, "PBEsol": 6.8, "LDA": 6.71}, {"member": "n = 4 (Al36Mg8Ta4N48)", "r²SCAN+rVV10": 10.55, "r²SCAN": 10.06, "PBEsol": 12.5, "LDA": 12.79}, {"member": "n = 6 (Al30Mg12Ta6N48)", "r²SCAN+rVV10": 16.41, "r²SCAN": 15.22, "PBEsol": 20.5, "LDA": 22.08}], "agreement": {"margin": 0.05, "all methods": {"on_each_member's_sign": {"agree": 3, "disagree": 0}, "on_each_pair's_order": {"agree": 3, "disagree": 0}}, "r²SCAN against r²SCAN+rVV10": {"on_each_member's_sign": {"agree": 3, "disagree": 0}, "on_each_pair's_order": {"agree": 3, "disagree": 0}, "mean_difference": -0.61, "mean_absolute_difference_as_percent_of_the_mean_size": 5.6, "mean_absolute_difference_in_changes_between_members_as_percent_of_their_mean_size": 9.8}, "PBEsol against r²SCAN+rVV10": {"on_each_member's_sign": {"agree": 3, "disagree": 0}, "on_each_pair's_order": {"agree": 3, "disagree": 0}, "mean_difference": 2.33, "mean_absolute_difference_as_percent_of_the_mean_size": 21.3, "mean_absolute_difference_in_changes_between_members_as_percent_of_their_mean_size": 29.7}, "LDA against r²SCAN+rVV10": {"on_each_member's_sign": {"agree": 3, "disagree": 0}, "on_each_pair's_order": {"agree": 3, "disagree": 0}, "mean_difference": 2.92, "mean_absolute_difference_as_percent_of_the_mean_size": 26.7, "mean_absolute_difference_in_changes_between_members_as_percent_of_their_mean_size": 45.5}}}, {"quantity": "the wurtzite phase's thickness coupling kt², in %", "methods_and_checks": ["DFT, for one domain at 0 K, from structures that the learned potential PET-MAD proposed. Each functional has its own relaxations. Against measurements, the coupling of stress-free cells in r²SCAN+rVV10 had errors of −4 to +94% (7 values) in AlN and its alloys."], "members": [{"member": "n = 0 (Al48N48)", "r²SCAN+rVV10": 11.6, "r²SCAN": 11.1, "PBEsol": 13.0, "LDA": 13.6}, {"member": "n = 4 (Al36Mg8Ta4N48)", "r²SCAN+rVV10": 20.4, "r²SCAN": 19.1, "PBEsol": 22.7, "LDA": 24.4}, {"member": "n = 6 (Al30Mg12Ta6N48)", "r²SCAN+rVV10": 29.7, "r²SCAN": 27.3, "PBEsol": 33.9, "LDA": 37.4}], "agreement": {"margin": 0.15, "all methods": {"on_each_member's_sign": {"agree": 3, "disagree": 0}, "on_each_pair's_order": {"agree": 3, "disagree": 0}}, "r²SCAN against r²SCAN+rVV10": {"on_each_member's_sign": {"agree": 3, "disagree": 0}, "on_each_pair's_order": {"agree": 3, "disagree": 0}, "mean_difference": -1.4, "mean_absolute_difference_as_percent_of_the_mean_size": 6.8, "mean_absolute_difference_in_changes_between_members_as_percent_of_their_mean_size": 10.5}, "PBEsol against r²SCAN+rVV10": {"on_each_member's_sign": {"agree": 3, "disagree": 0}, "on_each_pair's_order": {"agree": 3, "disagree": 0}, "mean_difference": 2.63, "mean_absolute_difference_as_percent_of_the_mean_size": 12.8, "mean_absolute_difference_in_changes_between_members_as_percent_of_their_mean_size": 15.5}, "LDA against r²SCAN+rVV10": {"on_each_member's_sign": {"agree": 3, "disagree": 0}, "on_each_pair's_order": {"agree": 3, "disagree": 0}, "mean_difference": 4.57, "mean_absolute_difference_as_percent_of_the_mean_size": 22.2, "mean_absolute_difference_in_changes_between_members_as_percent_of_their_mean_size": 31.5}}}, {"quantity": "the wurtzite phase's C33, in GPa", "methods_and_checks": ["DFT, for one domain at 0 K, from structures that the learned potential PET-MAD proposed. Each functional has its own relaxations. Against measurements, the stiffness of stress-free cells in r²SCAN+rVV10 had errors of −16 to +14% (19 values) in AlN and its alloys."], "members": [{"member": "n = 0 (Al48N48)", "r²SCAN+rVV10": 324.0, "r²SCAN": 325.0, "PBEsol": 295.0, "LDA": 308.0}, {"member": "n = 4 (Al36Mg8Ta4N48)", "r²SCAN+rVV10": 226.0, "r²SCAN": 228.0, "PBEsol": 201.0, "LDA": 207.0}, {"member": "n = 6 (Al30Mg12Ta6N48)", "r²SCAN+rVV10": 171.0, "r²SCAN": 175.0, "PBEsol": 146.0, "LDA": 146.0}], "agreement": {"margin": 1.5, "all methods": {"on_each_member's_sign": {"agree": 3, "disagree": 0}, "on_each_pair's_order": {"agree": 3, "disagree": 0}}, "r²SCAN against r²SCAN+rVV10": {"on_each_member's_sign": {"agree": 3, "disagree": 0}, "on_each_pair's_order": {"agree": 3, "disagree": 0}, "mean_difference": 2.33, "mean_absolute_difference_as_percent_of_the_mean_size": 1.0, "mean_absolute_difference_in_changes_between_members_as_percent_of_their_mean_size": 2.0}, "PBEsol against r²SCAN+rVV10": {"on_each_member's_sign": {"agree": 3, "disagree": 0}, "on_each_pair's_order": {"agree": 3, "disagree": 0}, "mean_difference": -26.3, "mean_absolute_difference_as_percent_of_the_mean_size": 11.0, "mean_absolute_difference_in_changes_between_members_as_percent_of_their_mean_size": 2.6}, "LDA against r²SCAN+rVV10": {"on_each_member's_sign": {"agree": 3, "disagree": 0}, "on_each_pair's_order": {"agree": 3, "disagree": 0}, "mean_difference": -20.0, "mean_absolute_difference_as_percent_of_the_mean_size": 8.3, "mean_absolute_difference_in_changes_between_members_as_percent_of_their_mean_size": 5.9}}}]}